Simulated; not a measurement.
{"fragment": "Hf(CH3O)(MeCp)2N", "formula": "HfC13H17NO", "abbreviations": {"MeCp": "methylcyclopentadienyl, C6H7"}, "face": "HfN(100)", "about": "Part of a network of reactions for the thermal atomic layer deposition of HfN on itself. The slab was cut from the crystal at rev-vdW-DF2's lattice (a = 4.529 Å), and is 6.9 Å thick, with its lowest 50% of atoms held and Hf and N outermost. In rev-vdW-DF2 it had the lowest surface energy of 6 endings with the film's own formula, of 6 low-index faces that aren't polar, each in its smallest cell. In rev-vdW-DF2's tests of this slab with Cl, CO and an adatom, a finer k-mesh than the energies' moved an energy of adsorption by up to 0.02 eV (1.1%), a wider cell (where the site was the same) by 0.01 eV (0.6%), and more held layers by 0.07 eV (3.0%), where the percentages are of those energies' mean size. Its low work function can bring the program's warning of density in the vacuum, but 7.5 Å more vacuum moved the energies of NH₃, NH₂ and Br by at most 0.001 eV (0.1% of their binding). Vibrations are taken on a rigid slab, so by the reduced mass the stretch of a bond to one of its N, other than H's, can be a quarter or more too low.", "method": "Plane-wave PAW DFT. rev-vdW-DF2 made the structures and vibrations, from starts that learned potentials proposed, and r²SCAN+rVV10, optB88-vdW and RPBE are single points on those structures. optB88-vdW is close kin to rev-vdW-DF2, so their agreement shows little, and RPBE has no dispersion, so it binds large fragments too weakly. A star marks what is adsorbed. Each fragment is alone in its cell on a clean face, where a film that grows is crowded and rough. Energies are electronic, with no zero-point energy unless they say so. The slab is Hf60N60, with its lowest 60 atoms held, in a cell of 1.54 nm² by 27.5 Å, with a dipole correction. Its k-mesh is 2×2 shifted for structures and 3×3 shifted for energies, which are extrapolated from a Gaussian smearing of 0.2 eV. Each energy had a search for lower electronic states. rev-vdW-DF2's also tested for a magnet, and the other methods have spin only where it found one. Free molecules and solids were relaxed in rev-vdW-DF2 too, in cells and meshes of their own, and each method has one cutoff for them and the slab. Atoms count as bonded within 1.22 times the sum of their covalent radii plus 0.1 Å, and hollows of different stacking aren't told apart. Wavenumbers are with the slab held still, so by the reduced mass the stretch of a bond to one of its atoms is too low, by up to about half where that atom is much the lighter.", "search": "The learned potential PET-MAD relaxed 112 starts, which were made by docking it at random sites. It then tried 96 changes to the lowest. Another learned potential relaxed 144 more starts. DFT relaxed 4 of the proposed structures.", "known_errors": ["Against 9 binding energies of H, O and small molecules on Ru, Rh and Ir, derived from measurements, the mean absolute error was 0.33 eV (29% of the mean size) in rev-vdW-DF2, 0.49 (43%) in r²SCAN+rVV10, 0.33 (29%) in optB88-vdW and 0.29 (25%) in RPBE. In rev-vdW-DF2, all of them were too strong. RPBE's error is mostly that of NH₃ and two alkanes, which it binds too weakly or not at all. In rev-vdW-DF2, 7 differences between them of over 0.2 eV (0.61 on average) were 25% off, and 100% had the right sign. So rev-vdW-DF2 missed our pass mark (0.2 eV and 25%, with differences under 50% off and 85% right in sign). Trends between faces are barely tested. No measured case had a halogen, a precursor or a large ligand, or was on Mo or a compound.", "In all 26 whole reactions that were checked against tabulated enthalpies (of metal halides, carbonyls and RuO₄), all four methods put the way from the gaseous precursor to the film too far uphill, by a mean 1.6 to 1.9 eV a molecule (47% to 57% of the mean size). Their spread doesn't show this error, and how it's shared among the steps is unknown.", "A random 75 early fragments were searched again, about three times as hard and from another seed. In rev-vdW-DF2 that found a state over 0.1 eV lower (3% of a mean formation energy) in 6 of them, by at most 0.8 eV. The larger ones among them had had about 50 to 65 starts on PET-MAD, where later ones have 112."], "first_starts_that_became_something_else_on_PET-MAD": {"Hf(cyclo[C(CH3)CH(N)CHCHCH])(CH3O)(MeCp)*": 19, "Hf([CH3][C]12[CH][CH][CH][CH]1[N]2)(CH3O)(MeCp)*": 9, "Hf(cyclo[C(CH3)CHCH(N)CHCH])(CH3O)(MeCp)*": 7, "Hf([CH3][C]1[CH][CH]2[N][CH]2[CH]1)(CH3O)(MeCp)*": 6, "others": 5}, "formation_energy_eV": {"reaction": "Hf(solid) + 13 CH4(g) + H2O(g) + NH3(g) → Hf(CH3O)(MeCp)2N* + 20 H2(g)", "rev-vdW-DF2": 7.91, "r²SCAN+rVV10": 8.69, "optB88-vdW": 7.19, "RPBE": 12.31, "range": "5.12 eV, 57% of their mean size (1.50 eV without RPBE)", "signs": "agree"}, "in_rev-vdW-DF2": {"bonded": "Hf to 1 Hf; O to 1 Hf; N to 1 Hf", "bonds_to_the_slab_Å": {"Hf1–Hf(s)": [3.58], "O32–Hf(s)": [2.23], "N33–Hf(s)": [1.94]}, "own_bonds_Å": {"Hf1–C6": 2.63, "C2–C6": 1.49, "Hf1–C7": 2.54, "C6–C7": 1.42, "Hf1–C9": 2.58, "C7–C9": 1.42, "Hf1–C11": 2.6, "C9–C11": 1.41, "Hf1–C13": 2.61, "C6–C13": 1.41, "C11–C13": 1.43, "Hf1–C19": 2.65, "C15–C19": 1.5, "Hf1–C20": 2.56, "C19–C20": 1.42, "Hf1–C22": 2.52, "C20–C22": 1.42, "Hf1–C24": 2.57, "C22–C24": 1.42, "Hf1–C26": 2.63, "C19–C26": 1.43, "C24–C26": 1.42, "Hf1–O32": 2.17, "C28–O32": 1.43, "Hf1–N33": 1.92}, "bader_charge_e": -1.29, "bader_charges_e": {"Hf1": 2.16, "C2": -0.04, "C6": -0.07, "C7": -0.17, "C9": -0.14, "C11": -0.15, "C13": -0.15, "C15": -0.01, "C19": -0.1, "C20": -0.12, "C22": -0.15, "C24": -0.14, "C26": -0.16, "C28": 0.48, "O32": -1.2, "N33": -1.47}, "work_function_eV": {"clean": 2.87, "with_it": 2.77}, "d_band_centre_of_the_bonded_atoms_when_clean_eV": 1.44, "largest_move_of_a_slab_atom_Å": 0.44, "wavenumbers_cm-1": "39 48 58 68 73 90 94 110 140 143 158 177 196 199 215 222 230 245 253 256 268 272 300 325 331 346 356 440 447 591 599 603 608 634 635 715 745 758 777 790 797 841 842 855 873 878 923 929 952 963 997 1015 1018 1031 1034 1040 1046 1060 1068 1128 1141 1209 1217 1229 1233 1306 1322 1352 1356 1382 1388 1400 1401 1406 1413 1419 1426 1446 1478 1478 1487 1492 2765 2831 2840 2888 2908 2922 2962 2985 2989 3064 3087 3117 3121 3140 3143 3157 3165", "structure_Å": "Hf1 0.00 0.00 3.54; C2 2.70 2.29 2.80; H3 2.98 3.23 3.31; H4 3.59 1.97 2.22; H5 1.81 2.52 2.16; C6 2.31 1.22 3.77; C7 1.57 1.41 4.96; H8 1.19 2.37 5.32; C9 1.48 0.16 5.64; H10 1.03 -0.01 6.61; C11 2.11 -0.81 4.84; H12 2.22 -1.86 5.08; C13 2.61 -0.16 3.68; H14 3.16 -0.64 2.87; C15 -2.64 -2.47 2.86; H16 -2.84 -3.40 3.43; H17 -1.82 -2.72 2.16; H18 -3.57 -2.24 2.31; C19 -2.28 -1.33 3.75; C20 -2.56 0.04 3.51; H21 -3.04 0.44 2.62; C22 -2.13 0.80 4.63; H23 -2.21 1.88 4.73; C24 -1.58 -0.10 5.57; H25 -1.19 0.17 6.55; C26 -1.65 -1.41 5.03; H27 -1.33 -2.33 5.52; C28 0.75 -2.92 2.85; H29 1.85 -3.03 2.84; H30 0.40 -2.97 3.90; H31 0.30 -3.78 2.32; O32 0.35 -1.70 2.23; N33 -0.22 1.39 2.24; Hf(s) -0.34 1.48 0.30; Hf(s) 0.43 -1.64 0.01"}, "run_times": ["a search for a fragment's poses with the learned potential PET-MAD (153 atoms): 1,199 s on 16 vCPUs (AMD EPYC).", "relaxations with a learned potential, and not DFT (153 atoms): 54 s on one shared H100.", "rev-vdW-DF2 relaxation of a slab, 5 runs (120 to 153 atoms): 125 to 1,855 s each on 16 vCPUs (AMD EPYC, Intel Xeon).", "a run of the DFT code that needed more memory, 2 runs (120 to 153 atoms): 265 to 345 s each on 16 vCPUs (AMD EPYC).", "rev-vdW-DF2 single point on a slab, with a search for lower electronic states, 2 runs (120 to 153 atoms): 652 to 1,102 s each on 32 vCPUs (AMD EPYC, Intel Xeon).", "r²SCAN+rVV10 single point on a slab, with a search for lower electronic states, 2 runs (120 to 153 atoms): 652 to 994 s each on 16 vCPUs (AMD EPYC, Intel Xeon).", "optB88-vdW single point on a slab, with a search for lower electronic states, 2 runs (120 to 153 atoms): 323 to 1,055 s each on 16 vCPUs (Intel Xeon).", "RPBE single point on a slab, with a search for lower electronic states, 2 runs (120 to 153 atoms): 215 to 226 s each on 16 vCPUs (Intel Xeon).", "rev-vdW-DF2 single point on a slab, with a search for lower electronic states (120 atoms): 122 s on 16 vCPUs (AMD EPYC).", "rev-vdW-DF2 force constants of an adsorbate by finite differences in the DFT code, 6 runs (153 atoms): 1,902 to 6,654 s each on 16 vCPUs (AMD EPYC, Intel Xeon)."]}